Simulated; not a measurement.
{"formula": "La7HgBr12", "space_group": "R-3", "property": "refractive index and optical absorption", "method": {"name": "r²SCAN+rVV10 by independent particles, moved to HSE06's gap, without excitons, local fields, phonons or spin–orbit coupling", "program": "dft", "known_error": "We have no test on magnets, and in our tests on 54 other crystals with direct gaps over 1.2 eV, it missed the refractive index measured below the gap by 3% on average."}, "notes": ["In a magnet one shift for all transitions is crude, and those within an ion's own shell, which colour many such crystals, are missing. If p, d or f levels of Hg form a band edge, spin–orbit coupling mixes them, which can brighten a weak or forbidden transition, though not one that parity forbids, and can shrink the spread between polarisations. r²SCAN+rVV10 misplaces the f levels of La, so the transitions from or to them are unreliable.", "The onsets share the error of HSE06's gap. We have no test on such magnets, and in our tests on 44 magnetic insulators of 3d metals HSE06 missed the measured gap by 0.7 eV on average.", "The remaining notes are on the crystal's structure and ground state.", "r²SCAN+rVV10 can choose the wrong magnetic order, or give one to a crystal that really has none."], "caution": "Some of these results are doubtful; see the notes after them.", "values": {"refractive_index_at_long_wavelengths": 4.91, "electronic_permittivity": 30.0, "refractive_index_at_589_nm": 1.68, "refractive_index_at_589_nm_by_polarisation": {"across c": 1.77, "along c": 1.5}, "birefringence_at_long_wavelengths": 5.16, "birefringence_at_589_nm": 0.273, "abbe_number": null, "onset_of_direct_absorption_at_1_per_μm_eV": 0.18, "onset_above_band_gap_eV": 0.04, "onset_of_direct_absorption_at_10_per_μm_eV": 1.04, "direct_absorption_at_589_nm_per_μm": 11, "efficiency_of_an_ideal_solar_cell_0.5_μm_thick_by_direct_absorption_percent": 0.5}, "structure": {"cell": {"a": 16.117, "c": 9.032}, "sites": [["La", "3a", 0, 0, 0], ["La", "18f", 0.0479, 0.1725, 0.2994], ["Hg", "3b", 0, 0, 0.5], ["Br", "18f", 0.0408, 0.5987, 0.1579], ["Br", "18f", 0.0548, 0.1974, 0.8587]], "relaxed_in": "r²SCAN+rVV10", "starting_structure": "a calculated one from the Alexandria database"}, "ground_state": {"method": "r²SCAN+rVV10", "program": "dft", "energy_above_hull_meV_per_atom": 45, "magnetic_order": "antiferromagnetic", "kind_of_order_is_decided_in_this_method": false}, "notes_on_the_results": {"notes": ["Every transition is moved down by 0.08 eV, which makes the least direct gap 0.18 eV, as in HSE06. The band gap in HSE06 is 0.14 eV, and without phonons nothing is absorbed between the two.", "The transition across r²SCAN+rVV10's least direct gap is weak: its Kane energy 2|p|²/m is 0.80 eV, as a mean over polarisations (0.00 across c and 2.4 along c). The first transition at that point whose mean Kane energy is 1 eV or more lies 2.98 eV higher.", "Some polarisation reaches 1 per μm at 0.18 eV, and at 0.45 eV all of them do, a spread of 0.27 eV. By axis, it is first reached at 0.45 eV across c and 0.18 eV along c.", "Up to 7 eV, the mean ε₂, smoothed by 0.1 eV, has peaks of 24 at 0.2 eV, 11 at 1.3 eV and 4.7 at 3.2 eV.", "Light of 589 nm lies above the direct gap, so the index there is the real part of a complex one, which we haven't tested and which can change fast with the wavelength. The mean index rises by 0.3766 from 656 to 486 nm, for an Abbe number of 1.8, which doesn't count, since the crystal absorbs at or near those wavelengths.", "The mean indices, the absorption, its onsets and the efficiency are from n and k averaged over the three principal polarisations, whose permittivities are the eigenvalues of the complex tensor. The electronic permittivity is the mean of those eigenvalues in the static limit, and so needn't be the mean index squared. At 589 nm the three polarisations have indices of 1.50, 1.77 and 1.77, and coefficients 4πk/λ of 9.6, 12 and 12 per μm. Where the polarisations differ much, a real film or powder can be far from their mean, depending on its grains' size and orientation.", "Sunlight (AM1.5G) offers 69.0 mA/cm² above the band gap of 0.14 eV, of which a film 500 nm thick on a mirror, with no reflection at its front, absorbs 68.8. With only the radiative loss of a perfect absorber with that gap, a film's efficiency would be 0.5%.", "Where absorption is strong near so narrow a direct gap, a small error in that gap changes the index greatly, even at long wavelengths. So the index, the permittivity and any birefringence may be far off.", "The remaining notes are on the crystal's structure and ground state.", "The ground state's band edges weren't searched for again with spin–orbit coupling, so its gap with that may be too wide.", "In r²SCAN+rVV10, a gap as narrow as this crystal's is often half the real one, or less."]}, "run_times": {"this_property": ["HSE06 single point with band energies, 4 runs (40 atoms, 4 k-points, spin-polarised): from 88 s (bands at 3 k-points) to 9.5 min (bands at 19 k-points) on 32 vCPUs (Intel Xeon), summing to 17 min.", "r²SCAN+rVV10 single point with independent-particle optics (40 atoms, 81 k-points, 580 bands, k·p interpolation between the k-points, spin-polarised): 12 min on 16 vCPUs (Intel Xeon).", "r²SCAN+rVV10 single point with independent-particle optics (40 atoms, 81 k-points, 1 k-point for the optics, 221 empty bands, spin-polarised): 7.9 min on 16 vCPUs (Intel Xeon).", "Together these used 15 vCPU-hours."]}}